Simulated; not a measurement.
{"formula": "Ba2InSn", "space_group": "P2_1/m", "property": "magnetic ground state among collinear orders", "method": {"name": "r²SCAN", "program": "dft", "known_error": "On insulators without a U in our tests, it told rightly whether a magnet has a net moment or is an antiferromagnet in 124 of 135, missed measured ordered moments by 0.4 μB on average, and gave an order to 9 of 22 that really have none. Its competing phases and elements may have used any of our builds. Put on one zero, their energies agreed within 0.13 meV per atom in nine of ten, but about one magnetic run in fifty ended in another state."}, "notes": ["The moments are spins alone, and a site's is that within a sphere whose radius is about 0.4 of its atom's shortest bond.", "The values leave out spin–orbit coupling."], "caution": "Some of these results are doubtful; see the notes after them.", "values": {"magnetic_order": "antiferromagnetic", "kind_of_order_is_decided_in_this_method": true, "net_moment_μB_per_formula_unit": 0.0, "site_moments_μB": {"In": [0.12, -0.12]}, "list_of_orders": [{"order": "the ground state's order", "energy_meV_per_magnetic_atom": -25}, {"order": "parallel spins", "energy_meV_per_magnetic_atom": 0}, {"order": "no moments", "energy_meV_per_magnetic_atom": 32}]}, "structure": {"cell": {"a": 7.024, "b": 4.8, "c": 10.197, "beta": 107.7}, "sites": [["Ba", "2e", 0.2026, 0.25, 0.43], ["Ba", "2e", 0.7104, 0.25, 0.9314], ["In", "2e", 0.6434, 0.25, 0.2849], ["Sn", "2e", 0.1462, 0.25, 0.7853]], "relaxed_in": "r²SCAN", "starting_structure": "a calculated one from the Alexandria database"}, "ground_state": {"method": "r²SCAN", "program": "dft", "energy_above_hull_meV_per_atom": 17}, "notes_on_the_results": {"notes": ["By their coarse meshes of k-points, the list's energies can be several meV off.", "Spins are parallel out to 4.80 Å, and opposed in all of the In–In pairs at 5.87 Å and in all at 6.04 Å. The spins form alternating (001) layers, 4.2 to 5.5 Å apart.", "This is the lowest state found from seven collinear starts. The list's distances and energies, per In, are from rougher runs with fewer k-points, on the structure relaxed from parallel spins. With the two compared states relaxed and with the full k-points, this state lies 24 meV per In below parallel spins. The list leaves out further states, from −11.7 up. In the list, the states at 0 and +32 are metals.", "In r²SCAN, a gap as narrow as this crystal's is often half the real one, or less."]}}